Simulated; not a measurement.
{"formula": "Hf3Ni2RhAl3", "space_group": "P-62m", "property": "relaxed structure and formation energy", "method": {"name": "r²SCAN", "program": "dft", "known_error": "On alloys and other crystals with few anions or none in our tests, it missed measured formation enthalpies by 0.05 eV per atom and volumes by 1.5% on average. Its competing phases and elements may have used any of our builds. Put on one zero, their energies agreed within 0.13 meV per atom in nine of ten, but about one magnetic run in fifty ended in another state."}, "notes": ["A learned potential took the relaxation's first steps, and DFT finished it. No distortion of lower symmetry was looked for, except any that an order of spins or orbitals brings, so the crystal may be unstable against one.", "The values with spin–orbit coupling rest on a further run, with no atom moved. All the others leave it out.", "The hull is built from a list of measured and predicted phases of these elements, in the same method. Most of those were relaxed by a learned potential and then loosely by DFT, which in a few left the potential's cell as it was.", "In our tests the cohesive energies of 22 transition metals missed by 0.4 eV per atom on average, and a compound carries its elements' errors in proportion.", "The states at the Fermi level are averaged over about 0.1 eV.", "The formation energy is relative to hcp Hf, ferromagnetic fcc Ni, fcc Rh and fcc Al.", "Our list of phases has no other structure of this formula, so none was compared."], "structure": {"cell": {"a": 6.824, "c": 3.565}, "sites": [["Hf", "3f", 0.4136, 0, 0], ["Ni", "2d", "1/3", "2/3", 0.5], ["Rh", "1a", 0, 0, 0], ["Al", "3g", 0.742, 0, 0.5]], "relaxed_in": "r²SCAN", "before_relaxation": {"source": "a calculated one from the Open Quantum Materials Database", "space_group": "P-62m", "cell": {"a": 6.904, "c": 3.531}, "sites": [["Hf", "3f", 0.4107, 0, 0], ["Ni", "2d", "1/3", "2/3", 0.5], ["Rh", "1a", 0, 0, 0], ["Al", "3g", 0.7391, 0, 0.5]]}}, "values": {"formation_energy_eV_per_atom": -0.728, "energy_above_hull_meV_per_atom": 27, "cohesive_energy_eV_per_atom": 5.68, "band_gap_eV": 0.0, "states_at_fermi_level_per_eV_per_atom": 0.49, "unenhanced_sommerfeld_coefficient_mJ_per_K2_per_mol_of_atoms": 1.14, "density_g_per_cm3": 9.66, "volume_Å3_per_atom": 15.98, "magnetic_order": "none", "formation_energy_with_spin_orbit_eV_per_atom": -0.73, "band_gap_with_spin_orbit_eV": 0.0, "states_at_fermi_level_with_spin_orbit_per_eV_per_atom": 0.5, "dimensions_of_bonding": 3, "is_polar": false, "nearest_neighbours_Å": {"Rh–Al": 2.51, "Ni–Al": 2.57, "Hf–Ni": 2.72}, "neighbours": {"Hf": "4 Ni at 2.72 Å, 1 Rh at 2.82 Å, 6 Al (2 at 2.86 and 4 at 3.05 Å) and 6 Hf at 3.56 Å", "Ni": "3 Al at 2.57 Å and 6 Hf at 2.72 Å", "Rh": "6 Al at 2.51 Å and 3 Hf at 2.82 Å", "Al": "2 Rh at 2.51 Å, 2 Ni at 2.57 Å, 6 Hf (2 at 2.86 and 4 at 3.05 Å) and 2 Al at 3.05 Å"}, "shortest_distances_of_other_pairs_Å": {"Ni–Ni": 3.56, "Rh–Rh": 3.56}, "lowest_mixture_of_other_formulas": [{"formula": "HfNiAl", "space_group": "P-62m", "share_of_atoms": 0.5, "formation_energy_eV_per_atom": -0.674, "structure_is_from": "the Materials Project"}, {"formula": "Hf3NiRh2Al3", "space_group": "P-62m", "share_of_atoms": 0.5, "formation_energy_eV_per_atom": -0.837, "structure_is_from": "OQMD"}], "energy_above_that_mixture_meV_per_atom": 27}, "notes_on_the_results": {"notes": ["No lower state came from starting with parallel or opposed spins."]}, "run_times": {"relaxation_and_ground_state": ["The learned potential PET-OMat, first guess at the structure, which DFT may not use (9 atoms): 8 s on 4 vCPUs (AMD EPYC).", "r²SCAN single point, 10 runs: from 13 s (9 atoms, 112 k-points, spin-polarised) to 53 s (18 atoms, 135 k-points, spin-polarised, light settings) on 4 vCPUs (AMD EPYC), summing to 4.4 min.", "r²SCAN single point, 2 runs (18 atoms, 180 k-points, spin-polarised, light settings): 31 to 35 s each on 16 vCPUs (AMD EPYC).", "r²SCAN relaxation (9 atoms, 297 k-points, 6 steps): 27 s on 4 vCPUs (AMD EPYC).", "r²SCAN relaxation (9 atoms, 896 k-points, 5 steps): 18 s on 16 vCPUs (AMD EPYC).", "r²SCAN single point with band energies (9 atoms, 396 k-points, bands at 148 k-points): 35 s on 4 vCPUs (AMD EPYC).", "r²SCAN single point with density of states (9 atoms, 200 k-points, 1,600-point k-mesh for the density of states): 29 s on 4 vCPUs (AMD EPYC).", "r²SCAN+SOC single point with density of states (9 atoms, 200 k-points, 1,600-point k-mesh for the density of states): 29 s on 16 vCPUs (AMD EPYC).", "Together these used 54 vCPU-minutes."]}}